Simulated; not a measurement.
{"formula": "Ni8GaP2", "space_group": "P-1", "property": "orbital make-up of the electronic states", "method": {"name": "r²SCAN, with Löwdin's projections of the states", "program": "our DFT code", "known_error": "In our tests on 61 crystals, our DFT code and VASP agreed within 0.05 eV on a centre and 1 point on a share nine times in ten, but another choice of orbitals often changes a share by 10 to 60% of itself, and typically moves a centre by 0.1 eV, or by 0.3 for an early metal's d and 0.7 for a metal's p."}, "notes": ["Our DFT code projects the states on free atoms' orbitals, made orthogonal by Löwdin's method, and our own script averages over energy, so counts and shares are approximate.", "A shell's centre is the mean energy of the middle 80% of its filled states, over all its element's atoms, and its marks are the means around their 10% and 90% points. Its count includes its share of the bonds, so a formally empty shell has one too.", "Energies are from the Fermi level, and states are counted down to −12 eV, or −17 for Ga 4s, Ga 4p and P 3p. A shell may have gaps between its marks, so its centre is a mean and needn't be a level. Weight in a distant band can pull a mark far out, and the centre too.", "Densities of states are of both spins, and are converged to about 5%, except beside narrow peaks and in dips. Those at the Fermi level are averaged over about 0.1 eV, so beside a steep edge they take in its tail.", "The rest of the states lies in shells that aren't named, such as most elements' outer s, or in no orbital, as between the atoms. Most metals' empty p shells aren't projected on, so their neighbours' counts and shares take in part of that weight."], "structure": {"cell": {"a": 4.325, "b": 4.91, "c": 6.421, "alpha": 109.91, "beta": 104.7, "gamma": 97.61}, "sites": [["Ni", "2i", 0.1496, 0.8997, 0.3572], ["Ni", "2i", 0.2043, 0.4249, 0.3762], ["Ni", "2i", 0.2485, 0.5794, 0.9752], ["Ni", "2i", 0.3856, 0.8986, 0.7664], ["Ga", "1a", 0, 0, 0], ["P", "2i", 0.3831, 0.3116, 0.6801]], "relaxed_in": "r²SCAN", "starting_structure": "a calculated one from the Alexandria database"}, "values": {"filled_shells": {"Ni 3d": {"electrons_per_atom": 8.9, "centre_eV": -2.06, "lower_mark_eV": -4.1, "upper_mark_eV": -0.6}, "Ga 4s": {"electrons_per_atom": 1.3, "centre_eV": -7.8, "lower_mark_eV": -9.1, "upper_mark_eV": -4.1}, "Ga 4p": {"electrons_per_atom": 2.6, "centre_eV": -4.02, "lower_mark_eV": -7.3, "upper_mark_eV": -1.4}, "P 3p": {"electrons_per_atom": 3.8, "centre_eV": -5.85, "lower_mark_eV": -7.6, "upper_mark_eV": -2.5}}, "states_at_the_fermi_level_per_eV_per_atom": 0.6, "mean_states_per_eV_per_atom_in_ranges_from_the_fermi_level": {"−1.5 to 0 eV": 1.68, "−0.3 to 0 eV": 0.72, "0 to 0.3 eV": 0.49, "0 to 1.5 eV": 0.37}, "shares_at_the_fermi_level_percent": {"Ni 3d": 77, "P 3p": 8, "Ga 4p": 4, "Ga 4s": 1, "the rest": 10}, "states_at_the_fermi_level_per_eV_per_atom_of_its_element": {"Ni 3d": 0.64, "Ga 4s": 0.078, "Ga 4p": 0.26, "P 3p": 0.26}}, "ground_state": {"method": "r²SCAN", "program": "our DFT code", "energy_above_hull_meV_per_atom": 63, "magnetic_order": "none"}, "notes_on_the_results": {"notes": ["Within 1.5 eV of the Fermi level the density of states, per eV and atom and averaged over about 0.1 eV, is highest (2.11) at −0.65 eV. Within 1.5 eV of the Fermi level it is lowest (0.33) at the upper end of that range."]}, "run_times": {"this_property": ["Our DFT code, r²SCAN single point with density of states (11 atoms, 432 k-points, 2,880-point k-mesh for the density of states): 91 s on 16 vCPUs (AMD EPYC)."]}}